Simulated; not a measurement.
{"formula": "SrAcAgS3", "space_group": "Cmcm", "property": "Bader charges", "method": {"name": "r²SCAN+rVV10, with Bader's analysis of the density", "program": "our DFT code", "known_error": "In our tests on over 100 crystals, our DFT code's and VASP's mean charges of an element differed by 0.01 e in the median, and by about 0.3 e at most, in perchlorates, where our DFT code's match a calculation with all the electrons."}, "notes": ["A Bader charge is not an oxidation state: in a salt it's usually smaller, and in an alloy it also counts how the atoms share the space.", "Our own script averages the atoms' charges, and gives any maximum of the density on a bond between two like atoms of a non-metal or metalloid to those atoms.", "The values leave out spin–orbit coupling.", "The remaining notes are on the crystal's structure and ground state.", "r²SCAN+rVV10 puts Cu's and Ag's filled d levels too high, so such a compound's gap is typically 0.6 to 1.1 eV too narrow, and can close."], "values": {"mean_charges_e": {"Ag": 0.18, "Sr": 1.57, "Ac": 2.03, "S": -1.26}, "mean_basin_volumes_Å3": {"Ag": 20.1, "Sr": 19.8, "Ac": 23.8, "S": 30.5}}, "structure": {"cell": {"a": 4.202, "b": 13.273, "c": 11.127}, "sites": [["Ag", "4c", 0, 0.4768, 0.25], ["Sr", "4c", 0, 0.7528, 0.25], ["Ac", "4a", 0, 0, 0], ["S", "4c", 0, 0.0906, 0.25], ["S", "8f", 0, 0.354, 0.0763]], "relaxed_in": "r²SCAN+rVV10", "starting_structure": "a calculated one from the Alexandria database"}, "ground_state": {"method": "r²SCAN+rVV10", "program": "our DFT code", "energy_above_hull_meV_per_atom": 77, "magnetic_order": "none"}, "run_times": {"this_property": ["Our DFT code, r²SCAN+rVV10 single point with Bader charges (12 atoms, 144 k-points): 70 s on 4 vCPUs (Intel Xeon)."]}}